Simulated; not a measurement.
{"property": "capture of carriers at a defect's level", "host": "α-Al₂O₃", "formula": "Al2O3", "space_group": "R-3c", "defect": "an interstitial O next to an interstitial O", "symbol": "O_i–O_i", "level": "(-2/-3)", "series": ["Capture at the levels of O_i–O_i in α-Al₂O₃", "Capture at the (-2/-3) level of O_i in α-Al₂O₃, alone and with a neighbouring defect"], "method": "Every value is calculated by DFT, and not measured, in our plane-wave PAW DFT code. Each is under its method's name: the screened hybrid HSE06; DD-r²SCAN, which is r²SCAN with a share of 1/ε∞ = 0.322 of unscreened exact exchange; the middle-range hybrid HISS; or plain r²SCAN, whose gap is too narrow. The cell has 190 sites, on r²SCAN's lattice, with one mean-value k-point and smooth cutoffs centred on 510 eV (HSE06 and HISS) and 540 eV (DD-r²SCAN and r²SCAN). Each charge's start came from a search of many sites, shapes and spins in r²SCAN and HSE06, on an earlier build. HSE06 relaxed those starts. To find two states that a downhill path joins, one charge's structure is then given the other charge and relaxed. Each method relaxed both states at those spins, and followed each along the line through the minima, with closed shells kept unpolarised. Lower electronic states were searched for at both minima's structures, and not at the other points. The points take a looser SCF tolerance than the default, which moved a test's energy by under 0.2 meV. Where the carrier leaves its orbital on the defect, the difference of the two curves is extended as a straight line. Levels have Kumagai and Oba's correction (Phys. Rev. B 89, 195205), and count from that method's own band edges. The ions beyond the cell are added, as a second vibration that a point charge displaces, to the relaxation energies, Huang–Rhys factors, light, barriers and cross-sections. Cross-sections follow Alkauskas, Yan and Van de Walle (Phys. Rev. B 90, 075202), on each method's anharmonic curves. All take HSE06's electron–phonon coupling with the bands within 26 meV of the edge, uncorrected for the cell's charge, and a point charge's Sommerfeld factor at HSE06's harmonic mean mass. That analysis is by our own code. There is no spin–orbit coupling, dispersion term, vibrational entropy or narrowing of the gap by vibrations.", "lab_check": {"result": "This kind missed most of the marks that were set before it was compared with measurements. Only its levels passed. The figures are HSE06's, mostly for Si, Ge and GaN, and no gate oxide or silicon nitride was checked.", "levels": "Passed in HSE06 and DD-r²SCAN, and missed in the other two. 55 of 57 were found, and missed by 0.13 eV on average (10% of the gap), and by up to 0.67. DD-r²SCAN's missed by 0.13, HISS's by 0.18 and r²SCAN's by 0.28. Differences within a host missed by 0.14 eV, which is 90% of their mean size, though those over 0.2 eV had the right sign in 93% of pairs. The only three in oxides (Ga₂O₃ and ZnO) were all about 0.4 eV too shallow (34 to 71% of their depth). HSE06's gaps of GaN and AlN are 8% too narrow, and the other hybrids' 5 to 16% too wide. Oxides' gaps may be further off.", "relaxation_energies": "Missed. 20 were too large by 0.17 eV on average (53% of the measured mean), as an offset and not a factor, and the other hybrids' were larger still. In GaN about 0.07 eV of that comes from how the measured ones are defined. Changes within a host were good to 28%, and those over 0.1 eV had the right sign in 96% of pairs. Ten phonon energies were 37% too low, largely as they leave out the ions beyond the cell.", "light": "Missed. All 16 energies were too low, by 0.45 eV on average (17%; DD-r²SCAN's missed by 12% and HISS's by 11%) and by up to 1.3 in ZnO, though changes over 0.2 eV within a host all had the right sign. Ten widths in GaN were within 11% on average, but their order was unreliable.", "cross_sections": "Missed badly. 30 of 44 got a value. The 16 that release under three times their relaxation energy were off by a median factor of 10, and by up to 10⁵. The other 14 were off by a median factor of about 6,000, and by up to 10¹⁰ or more, nearly all too low, as were all 7 at attractive centres.", "barriers": "Missed. The cross-sections' own had a value for only 11, which missed by 0.02 eV on average, or as much as their size. Of the 16 classical barriers on the curves, 8 were under 0.1 eV, and the rest were 0.12 to 2.3 eV. So a high barrier or a small cross-section here doesn't show that the real capture is slow."}, "known_error": "A random sample, of 69 levels of 25 defects, was repeated in HSE06 in a cell about twice as large, at one k-point. In gaps over 2 eV the levels moved by 0.3% of the gap on average, the relaxation energies by 1.5% of their mean and the barriers by 5% of theirs. In narrower gaps those were 1.3%, 7% and 27%, the last mostly in a few cases. Cross-sections typically moved under twofold, but at worst by over 10⁵ (in Ge). By the later, fuller set of those repeats, about one in nine distances between the minima, and one in seven Huang–Rhys factors, moved by 10% or more. Searching 26 crossings in all coordinates changed their barriers by about 20% of their mean, and lowered 5 by over 0.1 eV. In a small cell, VASP's HSE06 repeated 172 sums of the two relaxation energies to 0.3% of their mean in the wider gaps, and to 0.5% in the narrower. In one more it ended in another electronic state, and was 55% higher. A barrier that rests on an extended curve is rough. Searching 61 defects again, with three times the random moves, found a lower state at 7 of their 183 stable charges (4%).", "definitions": "Q is the mass-weighted distance along the straight line from the higher charge's minimum (x = 0) to the lower's (x = 1). A charge's relaxation energy is its energy at the other's structure above its own minimum. Its phonon energy is from the cell's curvature along Q about that minimum, and its Huang–Rhys factor counts the phonons in its relaxation. A barrier on the curves is the least classical energy at which the two states meet, with the carrier at its band's edge. Tunnelling or a crossing off the line can make a real activation energy far lower, and a repulsive centre's field adds to it. Marcus's is (released − λ)²/4λ, for the mean relaxation energy λ, where the two are within twofold. A capture is inverted if it releases more than the final charge's relaxation energy. Light's energies are vertical ones, between the level and that band's edge. They're given where they lie in the gap and both charges keep the carrier on the defect, and don't show that it glows. A width is at half height, for a Gaussian. It takes one vibration along the line for all those in the cell, and so is narrower than they would give wherever soft and stiff ones both take part. A cross-section is for direct capture by many phonons alone, into one final structure, and is the coefficient over √(3kT/m), with the density-of-states mass. It leaves out capture through excited or hydrogen-like states, other vibrations, Auger capture and light, so a real one can be far larger. The carrier is taken to be in its band, though many oxides trap holes by themselves. A host's atom between the sites, with an empty site beside it, has sometimes just swung aside by about 1 Å, with its bonds whole. A small v is a vacancy.", "notes_with_values_in_HSE06_unless_they_name_another_method": ["Some of these results are doubtful; see the notes after them."], "band_gap_eV": {"HSE06": 8.11, "DD-r²SCAN": 10.15, "HISS": 9.45, "r²SCAN": 7.15}, "level_above_valence_band_eV": {"HSE06": 5.11, "DD-r²SCAN": 6.1, "HISS": 5.86, "r²SCAN": 4.07}, "distance_between_the_minima_u½Å": {"HSE06": 3.61, "DD-r²SCAN": 3.7, "HISS": 3.72, "r²SCAN": 3.53}, "longest_move_of_an_atom_Å": {"HSE06": 0.54, "DD-r²SCAN": 0.54, "HISS": 0.55, "r²SCAN": 0.51}, "part_of_each_relaxation_energy_from_ions_beyond_the_cell_eV": 0.39, "states": [{"charge": -2, "net_spin_μB": 0, "structure_in_HSE06": "One O lies between the sites, with 4 Al at 1.83 to 2.08 Å and 3 O at 2.22 to 2.31 Å. One O lies between the sites, with 4 Al at 1.86 to 1.90 Å and 5 O at 2.22 to 2.39 Å. One O lies 0.79 Å from a 4-fold site of O, with 1 O at 1.38 Å and 2 Al at 1.81 Å. A 4-fold site of O is empty, 1.07 Å from the O, 1.28 Å from the O and 1.74 Å from the O. Of the host's other atoms, these have drawn apart: Al–O from 1.97 to 2.59 Å and Al–O from 1.97 to 2.76 Å.", "relaxation_energy_eV": {"HSE06": 3.14, "DD-r²SCAN": 3.67, "HISS": 3.8, "r²SCAN": 2.38}, "phonon_energy_meV": {"HSE06": 48, "DD-r²SCAN": 49, "HISS": 50, "r²SCAN": 45}, "Huang_Rhys_factor": {"HSE06": 61.0, "DD-r²SCAN": 70.0, "HISS": 72.0, "r²SCAN": 48.0}}, {"charge": -3, "net_spin_μB": 1, "structure_in_HSE06": "One O lies between the sites, with 4 Al at 1.84 to 1.96 Å and 3 O at 2.21 to 2.31 Å. One O lies between the sites, with 4 Al at 1.82 to 1.94 Å and 5 O at 2.21 to 2.36 Å. One O lies 0.99 Å from a 4-fold site of O, with 2 Al at 1.73 to 1.83 Å and 1 O at 1.88 Å. A 4-fold site of O is empty, 1.13 Å from the O, 1.30 Å from the O and 3.42 Å from the O. Of the host's other atoms, these have drawn together: Al–O from 3.22 to 2.03 Å. Of the host's other atoms, these have drawn apart: Al–O from 1.86 to 2.84 Å.", "relaxation_is_a_rough_one_from_an_extended_curve_in": "HSE06, DD-r²SCAN, HISS and r²SCAN", "relaxation_energy_eV": {"HSE06": 5.13, "DD-r²SCAN": 5.44, "HISS": 5.6, "r²SCAN": 4.69}, "phonon_energy_meV": {"HSE06": 53, "DD-r²SCAN": 52, "HISS": 52, "r²SCAN": 51}, "Huang_Rhys_factor": {"HSE06": 94.0, "DD-r²SCAN": 100.0, "HISS": 100.0, "r²SCAN": 88.0}}], "electron_capture": {"reaction": "O_i–O_i(-2) + e⁻ → O_i–O_i(-3)", "centre": "repulsive", "energy_released_eV": {"HSE06": 3.01, "DD-r²SCAN": 4.05, "HISS": 3.59, "r²SCAN": 3.08}, "barrier_rests_on_an_extended_curve_in": "DD-r²SCAN", "barrier_on_the_curves_eV": {"DD-r²SCAN": 0.08}, "Marcus's_barrier_eV": {"HSE06": 0.08, "DD-r²SCAN": 0.01, "HISS": 0.07, "r²SCAN": 0.01}, "absorbed_light_that_frees_the_carrier_eV": {"HSE06": 6.14, "DD-r²SCAN": 7.72, "HISS": 7.39, "r²SCAN": 5.46}, "direct_multiphonon_cross_section_at_300_K_cm²": {"HSE06": 8.9e-22, "DD-r²SCAN": 4.1e-20, "HISS": 2.9e-21, "r²SCAN": 1.1e-20}, "its_range_among_the_hybrids_in_decades": 1.7, "in_HSE06": {"coupling_eV_per_u½Å": 0.019, "coupling_taken_at": "O_i–O_i(-3)", "Sommerfeld_factor_at_300_K": 0.00023, "coefficient_at_300_K_cm³_per_s": 1.7e-14, "cross_section_cm²": {"150 K": 1.1e-23, "450 K": 1.1e-20}, "its_activation_energy_near_300_K_eV": 0.17}}, "hole_capture": {"reaction": "O_i–O_i(-3) + h⁺ → O_i–O_i(-2)", "centre": "attractive", "energy_released_eV": {"HSE06": 5.11, "DD-r²SCAN": 6.1, "HISS": 5.86, "r²SCAN": 4.07}, "barrier_on_the_curves_eV": {"HSE06": "not found, as the level stops moving", "DD-r²SCAN": "not found, as the level stops moving", "HISS": "not found, as the level stops moving", "r²SCAN": "not found, as the level stops moving"}, "Marcus's_barrier_eV": {"HSE06": 0.06, "DD-r²SCAN": 0.13, "HISS": 0.07, "r²SCAN": 0.02}, "emitted_light_eV": {"HSE06": 1.97, "DD-r²SCAN": 2.43, "HISS": 2.05, "r²SCAN": 1.69}, "its_width_at_0_K_eV": {"HSE06": 0.72, "DD-r²SCAN": 0.8, "HISS": 0.81, "r²SCAN": 0.62}, "no_cross_section": "The curves give none."}, "agreement_between_methods": {"the_level_lies": {"in the gap's upper half": "HSE06, DD-r²SCAN, HISS and r²SCAN"}, "the_electron's_capture_is": {"not inverted": "HSE06, DD-r²SCAN, HISS and r²SCAN"}, "the_hole's_capture_is": {"inverted": "HSE06, DD-r²SCAN, HISS and r²SCAN"}, "range_of_λ_among_the_hybrids_as_percent_of_its_mean": 13}, "atoms_in_HSE06": {"orbital_that_takes_the_carrier": "By Löwdin's projections at x = 0.4 and one k-point, which can make like atoms differ, it has 46% on O4 (mostly p) and 41% on O2 (mostly p), and 0% on the half of the atoms that is furthest from the defect.", "bonds_and_near_distances_that_change_most_Å_from_-2_to_-3": ["O4–O2 1.385 → 1.880", "Al7–O2 2.336 → 1.986", "Al1–O2 2.378 → 2.034", "O9–Al4 2.443 → 2.124", "Al7–O12 1.853 → 2.032", "O10–Al7 1.958 → 2.128"], "columns": "atom | place at x = 0, in Å from the defect's middle | move to x = 1, in Å | moments at x = 0 and 1, in μB | Bader charges likewise", "nearest_atoms": ["O1 | -0.67 -0.25 -1.05 | -0.05 0.05 -0.01 | 0.00 0.01 | -1.71 -1.71", "O2 | 1.33 -0.65 0.05 | -0.24 -0.18 0.11 | 0.00 0.29 | -0.94 -1.49", "O3 | -0.48 0.72 0.94 | -0.08 0.02 0.04 | 0.00 0.02 | -1.70 -1.71", "O4 | 2.38 -1.55 -0.07 | 0.38 0.09 -0.36 | 0.00 0.56 | -0.88 -1.18", "Al1 | -0.95 -1.05 0.60 | 0.05 0.01 -0.05 | 0.00 0.01 | 2.59 2.59", "Al2 | -1.05 1.52 -0.60 | -0.02 0.02 0.00 | 0.00 0.00 | 2.59 2.58", "Al3 | 1.24 0.38 1.54 | -0.03 -0.09 -0.01 | 0.00 0.01 | 2.58 2.58", "Al4 | 1.10 0.13 -1.57 | 0.07 0.02 0.19 | 0.00 0.00 | 2.58 2.58", "Al5 | -1.11 -1.06 -2.72 | 0.04 0.02 0.01 | 0.00 0.00 | 2.59 2.59", "Al6 | -1.05 1.44 2.80 | 0.00 -0.03 -0.06 | 0.00 0.00 | 2.59 2.59", "O5 | -2.23 0.37 -2.50 | -0.03 -0.01 -0.04 | 0.00 0.00 | -1.70 -1.70", "O6 | 0.71 1.84 2.44 | 0.02 -0.04 -0.02 | 0.00 0.00 | -1.73 -1.74", "O7 | 0.72 -1.50 -2.28 | 0.02 0.06 0.02 | 0.00 0.00 | -1.72 -1.73", "O8 | -2.08 0.01 2.44 | -0.05 0.00 0.05 | 0.00 0.00 | -1.71 -1.71", "Al7 | 1.32 -2.77 -0.94 | 0.02 0.22 0.13 | 0.00 0.01 | 2.59 2.60", "O9 | 2.01 1.59 0.16 | -0.04 -0.12 -0.08 | 0.00 0.00 | -1.71 -1.72", "O10 | 2.81 -2.73 -2.21 | 0.02 -0.04 -0.10 | 0.00 0.02 | -1.72 -1.71", "O11 | 4.44 -2.73 0.09 | 0.09 -0.05 0.03 | 0.00 0.04 | -1.71 -1.70", "O12 | 0.53 -3.94 -2.15 | 0.03 0.05 0.03 | 0.00 0.00 | -1.73 -1.72"]}, "curves_in_HSE06": {"columns": "x | Q in u½Å | the cell's energy in eV above its own minimum, of O_i–O_i(-2) | of O_i–O_i(-3). Brackets mark a point that the curve leaves out, as one charge's electrons are changing their state there or before it, and a dash one that wasn't obtained.", "points": ["-1.03 | -3.70 | 2.606 | (6.577)", "-0.68 | -2.47 | 1.332 | (5.327)", "-0.42 | -1.51 | 0.566 | (4.576)", "-0.20 | -0.71 | 0.136 | (4.155)", "0.00 | 0.00 | 0.000 | (4.020)", "0.20 | 0.72 | 0.146 | 3.100", "0.40 | 1.44 | 0.564 | 1.740", "0.60 | 2.17 | 1.193 | 0.754", "0.80 | 2.89 | 1.945 | 0.181", "1.00 | 3.61 | 2.743 | 0.000", "1.17 | 4.24 | 3.453 | 0.126", "1.38 | 4.99 | 4.330 | 0.576", "1.61 | 5.82 | (5.311) | 1.360", "1.88 | 6.78 | – | 2.648"]}, "host_crystal": {"primitive_cell_Å": ["-4.7596 0.0000 0.0000", "2.3798 -4.1219 0.0000", "-2.3798 1.3740 4.3321"], "supercell_matrix": [[-2, -3, -1], [0, 2, -1], [3, 0, -1]], "nearest_image_Å": 12.7, "means_over_directions_in_r²SCAN": {"optical_permittivity": 3.1, "static_permittivity": 10.1, "mean_longitudinal_optical_phonon_meV": 108}, "masses_of_one_band_and_valley_in_HSE06": {"electron": {"density_of_states": 0.38, "harmonic_mean": 0.38}, "hole": {"density_of_states": 2.1, "harmonic_mean": 0.9}}}, "notes_on_the_results": {"notes_with_values_in_HSE06_unless_they_name_another_method": ["At the other charge's structure O_i–O_i(-2) has a lower electronic state than the one whose values are given: by 0.18 eV in HSE06 (net spin 0 μB), 0.41 eV in DD-r²SCAN (net spin 0 μB), 0.29 eV in HISS (net spin 0 μB) and 0.10 eV in r²SCAN (net spin 0 μB).", "O_i–O_i(-3) is never the lowest charge (a negative U), by at least 0.51 eV: -2 and -4 are equal at 4.60 eV from the valence band's edge.", "In HSE06, DD-r²SCAN, HISS and r²SCAN the level stops moving along the line before it reaches the valence band. An excited state, which an extended curve may follow, or other motions could still take it there, so this doesn't show that holes are captured slowly."]}, "run_times": ["HSE06 relaxation and search for lower electronic states in our DFT code, 3 runs (192 atoms): 17 to 22 s each on one H100.", "HSE06 in our DFT code: both charges' relaxations, the points of both curves, and the searches for lower electronic states (192 atoms): 160 s on one H100.", "HSE06 relaxation of the perfect supercell, and band edges in the primitive cell, in our DFT code (190 atoms): 22 s on one H200.", "HSE06 electron–phonon couplings with the band edges in our DFT code (192 atoms): 82 s on one H100.", "DD-r²SCAN in our DFT code: both charges' relaxations, the points of both curves, and the searches for lower electronic states (192 atoms): 231 s on one H100.", "DD-r²SCAN relaxation of the perfect supercell, and band edges in the primitive cell, in our DFT code (190 atoms): 14 s on one H200.", "HISS in our DFT code: both charges' relaxations, the points of both curves, and the searches for lower electronic states (192 atoms): 234 s on one H100.", "HISS relaxation of the perfect supercell, and band edges in the primitive cell, in our DFT code (190 atoms): 28 s on one H200.", "r²SCAN in our DFT code: both charges' relaxations, the points of both curves, and the searches for lower electronic states (192 atoms): 727 s on 32 vCPUs (Intel Xeon 6975P-C).", "r²SCAN relaxation of the perfect supercell, and band edges in the primitive cell, in our DFT code (190 atoms): 12 s on 32 vCPUs (AMD EPYC)."]}